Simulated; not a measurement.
{"formula": "SrCa2Pd6PtB2", "space_group": "R-3m", "property": "relaxed structure and formation energy", "method": {"name": "r²SCAN", "program": "dft", "known_error": "On alloys and other crystals with few anions or none in our tests, it missed measured formation enthalpies by 0.05 eV per atom and volumes by 1.5% on average. Its competing phases and elements may have used any of our builds. Put on one zero, their energies agreed within 0.13 meV per atom in nine of ten, but about one magnetic run in fifty ended in another state."}, "notes": ["A learned potential took the relaxation's first steps, and DFT finished it. No distortion of lower symmetry was looked for, except any that an order of spins or orbitals brings, so the crystal may be unstable against one.", "The values with spin–orbit coupling rest on a further run, with no atom moved. All the others leave it out.", "The hull is built from a list of measured and predicted phases of these elements, in the same method. Most of those were relaxed by a learned potential and then loosely by DFT, which in a few left the potential's cell as it was.", "In our tests the cohesive energies of 22 transition metals missed by 0.4 eV per atom on average, and a compound carries its elements' errors in proportion.", "The states at the Fermi level are averaged over about 0.1 eV.", "Our list of phases has no other structure of this formula, so none was compared."], "values": {"formation_energy_eV_per_atom": -0.664, "energy_above_hull_meV_per_atom": 53, "cohesive_energy_eV_per_atom": 4.72, "band_gap_eV": 0.0, "states_at_fermi_level_per_eV_per_atom": 0.21, "unenhanced_sommerfeld_coefficient_mJ_per_K2_per_mol_of_atoms": 0.51, "density_g_per_cm3": 8.4, "volume_Å3_per_atom": 16.84, "magnetic_order": "none", "formation_energy_with_spin_orbit_eV_per_atom": -0.655, "band_gap_with_spin_orbit_eV": 0.0, "states_at_fermi_level_with_spin_orbit_per_eV_per_atom": 0.21, "dimensions_of_bonding": 3, "is_polar": false, "nearest_neighbours_Å": {"Pd–B": 2.15, "Pd–Pt": 2.82, "Sr–Pd": 3.14, "Ca–Pd": 3.21}, "neighbours": {"Sr": "12 Pd at 3.14 Å, 6 B at 3.20 Å and 2 Ca at 3.36 Å", "Ca": "9 Pd (3 at 3.21 and 6 at 3.35 Å), 3 Pt at 3.23 Å, 3 Ca at 3.32 Å and 1 Sr at 3.36 Å", "Pd": "2 B at 2.15 and 2.20 Å (95° apart), 5 Pd (2 at 2.75, 2 at 2.79 and 1 at 2.95 Å), 1 Pt at 2.82 Å, 2 Sr at 3.14 Å and 3 Ca (1 at 3.21 and 2 at 3.35 Å)", "Pt": "6 Pd at 2.82 Å and 6 Ca at 3.23 Å [icosahedron]", "B": "6 Pd (3 at 2.15 and 3 at 2.20 Å) and 3 Sr at 3.20 Å"}, "lowest_mixture_of_other_formulas": [{"formula": "Ca2Pd6B", "space_group": "Fm-3m", "share_of_atoms": 0.75, "formation_energy_eV_per_atom": -0.699, "structure_is_from": "Alexandria"}, {"formula": "SrB6", "space_group": "Pm-3m", "share_of_atoms": 0.097, "formation_energy_eV_per_atom": -0.527, "structure_is_from": "the Materials Project"}, {"formula": "SrPt", "space_group": "P6_3/mmc", "share_of_atoms": 0.083, "formation_energy_eV_per_atom": -0.902, "structure_is_by_analogy": true}, {"formula": "Sr2Pt3", "space_group": "Cmce", "share_of_atoms": 0.069, "formation_energy_eV_per_atom": -0.945, "structure_is_from": "OQMD"}], "energy_above_that_mixture_meV_per_atom": 53}, "structure": {"cell": {"a": 5.539, "c": 22.82}, "sites": [["Sr", "3a", 0, 0, 0], ["Ca", "6c", 0, 0, 0.1472], ["Pd", "18h", 0.1652, 0.8348, 0.398], ["Pt", "3b", 0, 0, 0.5], ["B", "6c", 0, 0, 0.3311]], "relaxed_in": "r²SCAN", "before_relaxation": {"source": "a calculated one from the Open Quantum Materials Database", "space_group": "R-3m", "cell": {"a": 5.585, "c": 22.957}, "sites": [["Sr", "3a", 0, 0, 0], ["Ca", "6c", 0, 0, 0.1472], ["Pd", "18h", 0.1653, 0.8347, 0.398], ["Pt", "3b", 0, 0, 0.5], ["B", "6c", 0, 0, 0.3314]]}}, "notes_on_the_results": {"notes": ["The formation energy is relative to fcc Sr (ferromagnetic in r²SCAN, unlike the real metal; the moments lower that metal by about 8 meV per Sr atom), fcc Ca, fcc Pd (ferromagnetic in r²SCAN, unlike the real metal; the moments lower that metal by about 10 meV per Pd atom), fcc Pt and α-rhombohedral B.", "No lower state came from starting with parallel spins."]}, "run_times": {"relaxation_and_ground_state": ["The learned potential PET-MAD, first guess at the structure, which DFT may not use (12 atoms): 9 s on 4 vCPUs (Intel Xeon).", "r²SCAN single point, 5 runs (12 atoms): from 12 s (49 k-points, spin-polarised) to 25 s (500 k-points) on 4 vCPUs (AMD EPYC), summing to 85 s.", "r²SCAN relaxation (12 atoms, 196 k-points, 5 steps): 9 s on 16 vCPUs (AMD EPYC).", "r²SCAN single point with band energies (12 atoms, 245 k-points, bands at 150 k-points): 13 s on 16 vCPUs (AMD EPYC).", "r²SCAN single point with density of states (12 atoms, 108 k-points, 864-point k-mesh for the density of states): 14 s on 16 vCPUs (AMD EPYC).", "r²SCAN+SOC single point with density of states (12 atoms, 108 k-points, 864-point k-mesh for the density of states): 27 s on 16 vCPUs (AMD EPYC).", "Together these used 23 vCPU-minutes."]}}